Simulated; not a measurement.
{"formula": "BaNi(PO4)2", "space_group": "C2/m", "property": "spin–orbit splittings at the band edges", "method": {"name": "r²SCAN with spin–orbit coupling", "program": "dft", "known_error": "In our tests on 11 semiconductors with no atom heavier than tellurium, r²SCAN's split-off energies were typically 5% under the measured ones (in Carrier and Wei, arXiv:cond-mat/0403409), while its gaps are usually too narrow, and its spin splittings have had only one test against measurement (Sakano et al., arXiv:1205.3005)."}, "notes": ["The bands, and so the gap, were made self-consistent with spin–orbit coupling, with no atom moved.", "The crystal has an inversion, which with time reversal keeps every level twofold, so no band's spins are split.", "Coordinates of k are in the reciprocal axes of the conventional cell.", "The remaining notes are on the crystal's structure and ground state.", "In a compound of low-spin Fe, Co or Ni without moments, the gap in r²SCAN+U can be too wide as well as too narrow."], "caution": "The crystal's structure or ground state is in some doubt; see the notes after the results.", "structure": {"cell": {"a": 7.827, "b": 5.102, "c": 7.645, "beta": 95.51}, "sites": [["Ba", "2a", 0, 0, 0], ["Ni", "2c", 0, 0, 0.5], ["P", "4i", 0.3724, 0, 0.688], ["O", "4i", 0.2349, 0, 0.5337], ["O", "4i", 0.3196, 0, 0.874], ["O", "8j", 0.0106, 0.2527, 0.3233]], "relaxed_in": "r²SCAN+U (U = 2.4 eV on Ni)", "starting_structure": "a calculated one from the Alexandria database"}, "values": {"r²SCAN_gap_without_the_coupling_eV": 0.86, "r²SCAN_gap_with_the_coupling_eV": 0.86, "valence_top_at": "zone-boundary point k = (1, 0, −0.5)", "conduction_bottom_at": "zone-boundary point k = (0.5, 0.5, 0)", "valence_spin_splitting_meV": 0, "valence_spin_splitting_coefficient_α_eV_Å": 0, "conduction_spin_splitting_meV": 0, "conduction_spin_splitting_coefficient_α_eV_Å": 0}, "ground_state": {"method": "r²SCAN+U", "program": "dft", "energy_above_hull_meV_per_atom": 127, "magnetic_order": "none", "kind_of_order_is_decided_in_this_method": false}, "notes_on_the_results": {"notes": ["Without the coupling, neither edge is a threefold level that lies clear of the other bands, so no split-off energy is given.", "The remaining notes are on the crystal's structure and ground state.", "A rougher run with a net moment of 2 μB held in the primitive cell lay 41 meV per atom lower, so a state with moments probably lies lower."]}, "run_times": {"this_property": ["r²SCAN single point, 2 runs (12 atoms): 6 s (64 k-points) and 13 s (256 k-points) on 4 vCPUs (AMD EPYC).", "r²SCAN single point with band energies (12 atoms, 144 k-points, bands at 229 k-points): 13 s on 16 vCPUs (AMD EPYC).", "r²SCAN single point with band energies (12 atoms, 144 k-points, bands at 63 k-points): 27 s on 4 vCPUs (AMD EPYC).", "r²SCAN+SOC single point with band energies (12 atoms, 108 k-points, with a search for the band edges over many further k-points): 17 s on 16 vCPUs (AMD EPYC).", "Together these used 11 vCPU-minutes."]}}